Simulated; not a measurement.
{"formula": "Y2AlSi", "space_group": "Amm2", "property": "orbital make-up of the electronic states", "method": {"name": "r²SCAN, with Löwdin's projections of the states", "program": "our DFT code", "known_error": "In our tests on 61 crystals, our DFT code and VASP agreed within 0.05 eV on a centre and 1 point on a share nine times in ten, but another choice of orbitals often changes a share by 10 to 60% of itself, and typically moves a centre by 0.1 eV, or by 0.3 for an early metal's d and 0.7 for a metal's p."}, "notes": ["Our DFT code projects the states on free atoms' orbitals, made orthogonal by Löwdin's method, and our own script averages over energy, so counts and shares are approximate.", "A shell's centre is the mean energy of the middle 80% of its filled states, over all its element's atoms, and its marks are the means around their 10% and 90% points. Its count includes its share of the bonds, so a formally empty shell has one too.", "Energies are from the Fermi level, and states are counted down to −17 eV. A shell may have gaps between its marks, so its centre is a mean and needn't be a level. Weight in a distant band can pull a mark far out, and the centre too.", "Densities of states are of both spins, and are converged to about 5%, except beside narrow peaks and in dips. Those at the Fermi level are averaged over about 0.1 eV, so beside a steep edge they take in its tail.", "The rest of the states lies in shells that aren't named, such as most elements' outer s, or in no orbital, as between the atoms. Most metals' empty p shells aren't projected on, so their neighbours' counts and shares take in part of that weight.", "The d shell of Y is wide enough to take in part of the neighbours' states, so its weight in the filled states and at the Fermi level can be too high."], "caution": "The crystal's structure or ground state is in some doubt; see the notes after the results.", "values": {"filled_shells": {"Y 4d": {"electrons_per_atom": 2.1, "centre_eV": -1.69, "lower_mark_eV": -5.5, "upper_mark_eV": -0.3}, "Al 3p": {"electrons_per_atom": 2.3, "centre_eV": -2.25, "lower_mark_eV": -6.8, "upper_mark_eV": -0.6}, "Si 3p": {"electrons_per_atom": 3.1, "centre_eV": -2.52, "lower_mark_eV": -5.0, "upper_mark_eV": -1.2}}, "states_at_the_fermi_level_per_eV_per_atom": 0.33, "mean_states_per_eV_per_atom_in_ranges_from_the_fermi_level": {"−1.5 to 0 eV": 0.66, "−0.3 to 0 eV": 0.53, "0 to 0.3 eV": 0.37, "0 to 1.5 eV": 0.5}, "shares_at_the_fermi_level_percent": {"Y 4d": 73, "Al 3p": 14, "Si 3p": 7, "the rest": 6}, "states_at_the_fermi_level_per_eV_per_atom_of_its_element": {"Y 4d": 0.49, "Al 3p": 0.19, "Si 3p": 0.087}}, "structure": {"cell": {"a": 3.987, "b": 4.327, "c": 10.883}, "sites": [["Y", "2a", 0, 0, 0], ["Y", "2b", 0.5, 0, 0.2839], ["Al", "2a", 0, 0, 0.7117], ["Si", "2b", 0.5, 0, 0.5677]], "relaxed_in": "r²SCAN", "starting_structure": "a calculated one from the Open Quantum Materials Database"}, "ground_state": {"method": "r²SCAN", "program": "our DFT code", "energy_above_hull_meV_per_atom": 0, "magnetic_order": "antiferromagnetic"}, "notes_on_the_results": {"notes": ["Within 1.5 eV of the Fermi level the density of states, per eV and atom and averaged over about 0.1 eV, is highest (1.02) at the lower end of that range. Within 1.5 eV of the Fermi level it is lowest (0.28) at the upper end of that range.", "The remaining notes are on the crystal's structure and ground state.", "Only some starts reach its moments, and DFT often gives such a metal moments that the real one lacks, so this one's may not be real."]}, "run_times": {"this_property": ["Our DFT code, r²SCAN single point with density of states (8 atoms, 288 k-points, 1,530-point k-mesh for the density of states, spin-polarised): 41 s on 16 vCPUs (AMD EPYC)."]}}